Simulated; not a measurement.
{"formula": "HfTaW", "space_group": "Imma", "property": "relaxed structure and formation energy", "method": {"name": "r²SCAN", "program": "dft", "known_error": "On alloys and other crystals with few anions or none in our tests, it missed measured formation enthalpies by 0.05 eV per atom and volumes by 1.5% on average. Its competing phases and elements may have used one too. Put on one zero, their energies agreed within 0.13 meV per atom in nine of ten, but about one magnetic run in fifty ended in another state."}, "notes": ["A learned potential took the relaxation's first steps, and DFT finished it. No distortion of lower symmetry was looked for, except any that an order of spins or orbitals brings, so the crystal may be unstable against one.", "The values with spin–orbit coupling rest on a further run, with no atom moved. All the others leave it out.", "The hull is built from a list of measured and predicted phases of these elements, in the same method. Most of those were relaxed by a learned potential and then loosely by DFT, which in a few left the potential's cell as it was.", "In our tests the cohesive energies of 22 transition metals missed by 0.4 eV per atom on average, and a compound carries its elements' errors in proportion.", "The states at the Fermi level are averaged over about 0.1 eV.", "The formation energy is relative to hcp Hf, bcc Ta and bcc W.", "Our list of phases has no other structure of this formula, so none was compared."], "values": {"formation_energy_eV_per_atom": -0.072, "energy_above_hull_meV_per_atom": 14, "cohesive_energy_eV_per_atom": 7.5, "band_gap_eV": 0.0, "states_at_fermi_level_per_eV_per_atom": 1.15, "unenhanced_sommerfeld_coefficient_mJ_per_K2_per_mol_of_atoms": 2.72, "density_g_per_cm3": 15.87, "volume_Å3_per_atom": 18.95, "magnetic_order": "none", "formation_energy_with_spin_orbit_eV_per_atom": -0.067, "band_gap_with_spin_orbit_eV": 0.0, "states_at_fermi_level_with_spin_orbit_per_eV_per_atom": 1.1, "dimensions_of_bonding": 3, "is_polar": false, "nearest_neighbours_Å": {"W–W": 2.68, "Ta–W": 2.72, "Hf–W": 3.16}, "neighbours": {"Hf": "6 W (2 at 3.16 and 4 at 3.23 Å), 6 Ta (4 at 3.16 and 2 at 3.20 Å) and 4 Hf (2 at 3.30 and 2 at 3.36 Å)", "Ta": "4 W at 2.72 Å, 2 Ta at 2.78 Å and 6 Hf (4 at 3.16 and 2 at 3.20 Å) [icosahedron]", "W": "2 W at 2.68 Å, 4 Ta at 2.72 Å and 6 Hf (2 at 3.16 and 4 at 3.23 Å) [icosahedron]"}, "lowest_mixture_of_other_formulas": [{"formula": "HfW2", "space_group": "Fd-3m", "share_of_atoms": 0.5, "formation_energy_eV_per_atom": -0.166, "structure_is_from": "the Materials Project"}, {"formula": "Ta", "space_group": "P-42_1m", "share_of_atoms": 0.333, "formation_energy_eV_per_atom": -0.01, "lies_below_the_elements_reference": true, "structure_is_from": "the Materials Project"}, {"formula": "Hf", "share_of_atoms": 0.167}], "energy_above_that_mixture_meV_per_atom": 14}, "structure": {"cell": {"a": 5.351, "b": 5.551, "c": 7.654}, "sites": [["Hf", "4e", 0, 0.25, 0.6238], ["Ta", "4a", 0, 0, 0], ["W", "4c", 0.25, 0.25, 0.25]], "relaxed_in": "r²SCAN", "before_relaxation": {"source": "a calculated one from the Alexandria database", "space_group": "Imma", "cell": {"a": 5.371, "b": 5.568, "c": 7.689}, "sites": [["Hf", "4e", 0, 0.25, 0.6236], ["Ta", "4a", 0, 0, 0], ["W", "4c", 0.25, 0.25, 0.25]]}}, "notes_on_the_results": {"notes": ["The relaxed crystal is itself among the listed phases, one from Alexandria.", "No lower state came from starting with parallel or opposed spins."]}, "run_times": {"relaxation_and_ground_state": ["The learned potential PET-MAD, first guess at the structure, which DFT may not use (6 atoms): 17 s on 4 vCPUs (AMD EPYC).", "r²SCAN single point, 15 runs: from 8 s (6 atoms, 320 k-points, light settings) to 31 s (12 atoms, 150 k-points, spin-polarised, light settings) on 4 vCPUs (AMD EPYC), summing to 4.2 min.", "r²SCAN single point, 3 runs (spin-polarised, light settings): from 13 s (12 atoms, 160 k-points) to 18 s (12 atoms, 192 k-points) on 16 vCPUs (AMD EPYC), summing to 49 s.", "r²SCAN relaxation (6 atoms, 7×7×7 k-mesh, 5 steps): 21 s on 4 vCPUs (AMD EPYC).", "r²SCAN single point with band energies (6 atoms, 400 k-points, bands at 280 k-points): 9 s on 16 vCPUs (AMD EPYC).", "r²SCAN single point with density of states (6 atoms, 192 k-points, 1,536-point k-mesh for the density of states): 18 s on 4 vCPUs (AMD EPYC).", "r²SCAN+SOC single point with density of states (6 atoms, 192 k-points, 1,536-point k-mesh for the density of states): 19 s on 16 vCPUs (AMD EPYC).", "Together these used 41 vCPU-minutes."]}}